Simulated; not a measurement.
{"formula": "CoAl2Cr3S8", "space_group": "R3m", "property": "refractive index and optical absorption", "method": {"name": "r²SCAN by independent particles, moved to HSE06's gap, without excitons, local fields, phonons or spin–orbit coupling", "program": "dft", "known_error": "We have no test on magnets, and in our tests on 54 other crystals with direct gaps over 1.2 eV, it missed the refractive index measured below the gap by 3% on average."}, "notes": ["In a magnet one shift for all transitions is crude, and those within an ion's own shell, which colour many such crystals, are missing.", "HSE06 can open a false gap in a magnetic chalcogenide, pnictide or intermetallic compound of V, Cr, Fe, Co or Ni that is really a metal, or make a real gap far too wide: in one of our tests three times the measured one.", "The onsets share the error of HSE06's gap. In our tests on 44 magnetic insulators of 3d metals, HSE06 missed the measured gap, mostly an edge of absorption, by 0.7 eV on average, and was usually too wide.", "The remaining notes are on the crystal's structure and ground state.", "r²SCAN's large moments can open a gap in a chalcogenide or pnictide of Fe, Co or Ni that is really a metal, as FeSe is, though a real gap may also be over twice as wide.", "r²SCAN can choose the wrong magnetic order, or give one to a crystal that really has none."], "structure": {"cell": {"a": 7.009, "c": 17.327}, "sites": [["Co", "3a", 0, 0, 0], ["Al", "3a", 0, 0, 0.2532], ["Al", "3a", 0, 0, 0.6356], ["Cr", "9b", 0.1706, 0.8294, 0.4605], ["S", "3a", 0, 0, 0.3851], ["S", "3a", 0, 0, 0.8689], ["S", "9b", 0.1586, 0.8414, 0.7156], ["S", "9b", 0.1777, 0.8223, 0.2107]], "relaxed_in": "r²SCAN", "starting_structure": "a calculated one, made by putting other elements into a structure from the Materials Project or the Crystallography Open Database and relaxing it with the learned potential PET-OMat"}, "values": {"refractive_index_at_long_wavelengths": 3.0, "electronic_permittivity": 9.02, "refractive_index_at_589_nm": 3.2, "refractive_index_at_589_nm_by_polarisation": {"across c": 3.23, "along c": 3.15}, "birefringence_at_long_wavelengths": 0.129, "birefringence_at_589_nm": 0.083, "abbe_number": null, "onset_of_direct_absorption_at_1_per_μm_eV": 1.44, "onset_above_band_gap_eV": 0.05, "onset_of_direct_absorption_at_10_per_μm_eV": 1.7, "direct_absorption_at_589_nm_per_μm": 18, "efficiency_of_an_ideal_solar_cell_0.5_μm_thick_by_direct_absorption_percent": 31.4}, "ground_state": {"method": "r²SCAN", "program": "dft", "energy_above_hull_meV_per_atom": 0, "magnetic_order": "antiferromagnetic"}, "notes_on_the_results": {"notes": ["Every transition is moved up by 0.68 eV, which makes the least direct gap 1.44 eV, as in HSE06. The band gap in HSE06 is 1.39 eV, and without phonons nothing is absorbed between the two.", "The transition across r²SCAN's least direct gap is weak: its Kane energy 2|p|²/m is 0.07 eV, as a mean over polarisations (0.01 across c and 0.20 along c). The first transition at that point whose mean Kane energy is 1 eV or more lies 2.82 eV higher.", "The polarisations' onsets lie close together: their spread, from where one reaches 1 per μm to where all do, is 0.01 eV.", "Up to 8 eV, the mean ε₂, smoothed, has peaks of 6.2 at 2.2 eV, 5.7 at 2.7 eV, 8.0 at 4.7 eV and 7.4 at 6.3 eV.", "Light of 589 nm lies above the direct gap, so the index there is the real part of a complex one, which we haven't tested and which can change fast with the wavelength. The mean index doesn't rise from 656 nm to 486, where it is 3.67 and 3.04, so it has no Abbe number.", "Sunlight (AM1.5G) offers 33.3 mA/cm² above the band gap of 1.39 eV, of which a film 500 nm thick on a mirror, with no reflection at its front, absorbs 31.3. With only the radiative loss of a perfect absorber with that gap, a film's efficiency would be 31.4%."]}, "run_times": {"this_property": ["HSE06 single point with band energies (28 atoms, 25 k-points, bands at 4 k-points, spin-polarised): 2.5 min on 16 vCPUs (AMD EPYC).", "r²SCAN single point with independent-particle optics, 2 runs (28 atoms, 108 k-points, spin-polarised): 36 s (1 k-point for the optics, 78 empty bands) and 38 min (138 empty bands) on 16 vCPUs (AMD EPYC).", "Together these used 11 vCPU-hours."]}}